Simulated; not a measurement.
{"formula": "AgAlSe2", "space_group": "I-42d", "property": "relaxed structure and ground state", "method": {"name": "SCAN", "program": "VASP 6.6.1", "in_general": "The crystal is relaxed with density functional theory in VASP, a plane-wave PAW code, using SCAN, a meta-GGA functional, with spin. DFT starts from a learned potential's guess (PET-MAD or PET-OMat) where that lies near the starting structure, and from the starting structure too where the guess goes far. A few collinear magnetic orders are tried wherever a moment survives, and the relaxation keeps the starting symmetry unless such an order lowers it. All this is at 0 K, for perfectly ordered crystals, without zero-point energy, spin–orbit coupling, a Hubbard U or long-range dispersion forces. VASP gives the energies, forces and stresses, and our own optimiser moves the atoms and the cell, with the stress corrected for the finite cutoff."}, "structure": {"cell": {"a": 5.976, "c": 10.929}, "sites": [["Ag", "4a", 0, 0, 0], ["Al", "4b", 0, 0, 0.5], ["Se", "8d", 0.2866, 0.25, 0.125]], "relaxed_in": "SCAN", "starting_structure": "a measured one from the Crystallography Open Database", "before_relaxation": {"space_group": "I-42d", "cell": {"a": 5.956, "c": 10.75}, "sites": [["Ag", "4a", 0, 0, 0], ["Al", "4b", 0, 0, 0.5], ["Se", "8d", 0.27, 0.25, 0.125]]}}, "values": {"volume_Å3_per_atom": 24.4, "density_g_per_cm3": 4.98, "formation_energy_eV_per_atom": -0.705, "band_gap_eV": 1.7, "least_direct_gap_eV": 1.7, "magnetic_order": "none"}, "measured": ["Measured at an unlisted temperature: a = 5.956 Å and c = 10.750 Å (Hahn et al., Zeitschrift für anorganische und allgemeine Chemie, 1953; COD 1509160). The relaxed volume is 2.4% larger. In the measured cell, the relaxed fractional coordinates put every atom within 0.10 Å of its measured place."], "notes_on_the_results": {"notes": ["Relaxed AgAlSe₂: space group I-42d, 8 atoms in the primitive cell, 24.40 Å³ per atom, 4.98 g/cm³", "Neighbours: Ag has 4 Se at 2.65 Å [AgSe₄ tetrahedron, angles 105 to 118°]. Al has 4 Se at 2.39 Å [AlSe₄ tetrahedron]. Se has 2 Al at 2.39 Å (116° apart) and 2 Ag at 2.65 Å.", "Formation energy: −0.705 eV per atom, from fcc Ag (space group Fm-3m), fcc Al (space group Fm-3m) and trigonal Se (space group P3_121).", "Magnetism: no moments survive from a start with parallel spins.", "Band gap (SCAN): 1.70 eV, direct, at Γ."]}, "run_times": {"this_calculation": ["VASP, SCAN single point, 2 runs (8 atoms): 1.8 min (3×3×3 k-mesh, spin-polarised, light settings) and 2.4 min (5×5×5 k-mesh) on 4 vCPUs (AMD EPYC).", "The learned potential PET-OMat, finite-difference Hessian to precondition DFT's relaxation (8 atoms): 17 s on 4 vCPUs (Intel Xeon).", "VASP, SCAN relaxation (8 atoms, 3×3×3 k-mesh, 3 steps): 4.5 min on 4 vCPUs (AMD EPYC).", "VASP, SCAN single point with band energies (8 atoms, 75 k-points, bands at 52 k-points): 6.1 min on 4 vCPUs (AMD EPYC).", "Together these used 60 vCPU-minutes."]}}